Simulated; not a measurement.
{"formula": "Sn4OSe3", "space_group": "Pmn2_1", "property": "relaxed structure and formation energy", "method": {"name": "r²SCAN+rVV10", "program": "dft"}, "notes": ["A learned potential took the relaxation's first steps, and DFT finished it. No distortion of lower symmetry was looked for, except any that an order of spins or orbitals brings, so the crystal may be unstable against one.", "The values with spin–orbit coupling rest on a further run, with no atom moved. All the others leave it out.", "The hull is built from a list of measured and predicted phases of these elements, in the same method. Most of those were relaxed by a learned potential and then loosely by DFT, which in a few left the potential's cell as it was.", "A label such as Sn1 counts that element's sites, in the structure's order.", "Our list of phases has no other structure of this formula, so none was compared."], "caution": "Some of these results are doubtful; see the notes after them.", "structure": {"cell": {"a": 10.146, "b": 7.063, "c": 6.082}, "sites": [["Sn", "2a", 0, 0.1017, 0], ["Sn", "2a", 0, 0.7349, 0.4589], ["Sn", "4b", 0.1815, 0.7116, 0.9582], ["O", "2a", 0, 0.6506, 0.7902], ["Se", "2a", 0, 0.105, 0.5574], ["Se", "4b", 0.2151, 0.3353, 0.0432]], "relaxed_in": "r²SCAN+rVV10", "before_relaxation": {"source": "a calculated one from the Alexandria database", "space_group": "Pmn2_1", "cell": {"a": 10.178, "b": 7.452, "c": 6.187}, "sites": [["Sn", "2a", 0, 0.1016, 0], ["Sn", "2a", 0, 0.7504, 0.4597], ["Sn", "4b", 0.1836, 0.7016, 0.9578], ["O", "2a", 0, 0.6577, 0.787], ["Se", "2a", 0, 0.1031, 0.5598], ["Se", "4b", 0.212, 0.3355, 0.0427]]}}, "values": {"formation_energy_eV_per_atom": -0.601, "energy_above_hull_meV_per_atom": 124, "cohesive_energy_eV_per_atom": 3.7, "band_gap_eV": 0.63, "gap_is_direct": false, "least_direct_gap_eV": 1.2, "density_g_per_cm3": 5.54, "volume_Å3_per_atom": 27.24, "magnetic_order": "none", "formation_energy_with_spin_orbit_eV_per_atom": -0.592, "band_gap_with_spin_orbit_eV": 0.6, "least_direct_gap_with_spin_orbit_eV": 1.18, "dimensions_of_bonding": 3, "is_polar": true, "nearest_neighbours_Å": {"Sn–O": 2.1, "Sn–Se": 2.68}, "neighbours": {"Sn1": "4 Se (1 at 2.69, 2 at 2.75 and 1 at 3.39 Å) and 2 Sn at 3.32 Å [SnSe₄, with angles of 84, 95, 105 and 179°]", "Sn2": "1 O at 2.10 Å and 3 Se (1 at 2.68 and 2 at 2.98 Å) [SnOSe₃, all to one side, with angles of 78, 94, 97 and 152°]", "Sn3": "1 O at 2.15 Å, 2 Se at 2.73 and 2.75 Å and 1 Sn at 3.32 Å [SnOSe₂, with angles of 82, 90 and 91°]", "O": "3 Sn (1 at 2.10 and 2 at 2.15 Å)", "Se1": "3 Sn (1 at 2.68, 1 at 2.69 and 1 at 3.39 Å, the nearest two 102° apart)", "Se2": "4 Sn (1 at 2.73, 2 at 2.75 and 1 at 2.98 Å)"}, "lowest_mixture_of_other_formulas": [{"formula": "SnSe", "space_group": "Pnma", "share_of_atoms": 0.75, "formation_energy_eV_per_atom": -0.478, "structure_is_from": "the Materials Project"}, {"formula": "SnO2", "space_group": "P4_2/mnm", "share_of_atoms": 0.188, "formation_energy_eV_per_atom": -1.953, "structure_is_from": "the Materials Project"}, {"formula": "Sn", "share_of_atoms": 0.062}], "energy_above_that_mixture_meV_per_atom": 124}, "notes_on_the_results": {"notes": ["With a gap as narrow as this crystal's, r²SCAN+rVV10 can put the wrong valley lowest, as it does in Ge.", "Through its 4 Se, Sn1 shares corners with 10 Sn (Sn–Se–Sn 77 to 179°). Through its 1 O and 3 Se, Sn2 shares edges with 2 Sn, and corners with 6 Sn (Sn–Se–Sn 77 to 131°). Through its 1 O and 2 Se, Sn3 shares an edge with 1 Sn, and corners with 6 Sn (Sn–O/Se–Sn 105 to 118°).", "The formation energy is relative to grey Sn, O₂ molecules and trigonal Se.", "No moments survive from a start with parallel spins.", "The band gap is indirect, from the zone-boundary point k = (0.5, 0, 0.5) to the zone-boundary point k = (0, 0.5, 0). The least direct gap lies at a point near k = (0, 0.5, 0.38). Here k is in the reciprocal axes of the conventional cell.", "At its size, the gap in r²SCAN+rVV10 is typically 20 to 40% too narrow, by our tests, and can be under half the real one."], "on_the_method": {"known_error": "On compounds with a large volume per atom in our tests, it missed measured formation enthalpies by 0.06 eV per atom and volumes by 1.7% on average. Its competing phases and elements may have used any of our builds. Put on one zero, their energies agreed within 0.13 meV per atom in nine of ten, but about one magnetic run in fifty ended in another state."}}, "run_times": {"relaxation_and_ground_state": ["The learned potential PET-MAD, first guess at the structure, which DFT may not use (16 atoms): 16 s on 4 vCPUs (AMD EPYC).", "r²SCAN+rVV10 single point, 2 runs (16 atoms): 24 s (36 k-points) and 41 s (24 k-points, spin-polarised) on 4 vCPUs (AMD EPYC).", "r²SCAN+rVV10 single point (16 atoms, 90 k-points): 15 s on 16 vCPUs (AMD EPYC).", "r²SCAN+rVV10 relaxation, 2 runs (16 atoms): 16 s (48 k-points, 4 steps) and 18 s (24 k-points, 7 steps) on 16 vCPUs (AMD EPYC).", "r²SCAN+rVV10 single point with band energies, 2 runs (16 atoms, 75 k-points): 17 s (bands at 28 k-points) and 36 s (bands at 88 k-points) on 16 vCPUs (AMD EPYC).", "r²SCAN+rVV10+SOC single point with band energies (16 atoms, 36 k-points, bands at 15 k-points): 41 s on 16 vCPUs (AMD EPYC).", "Together these used 44 vCPU-minutes."]}}